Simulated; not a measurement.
{"formula": "Sr2ZrTe4", "space_group": "Pbam", "property": "large polarons", "method": {"name": "r²SCAN+rVV10, by Fröhlich's model and Feynman's solution of it, from the band masses, the Born charges and the vibrations at Γ, with the response to a field in r²SCAN", "program": "dft", "known_error": "In our tests on six simple semiconductors and halides, the electrons' coupling lay within 20% of the value that follows from measurements in five (listed by Devreese, arXiv:cond-mat/0004497) and was half of it in CuCl (whose measured phonon we took from memory), and holes, edges of d or f bands and compounds of Pb, Bi or Po weren't tested."}, "notes": ["The values leave out spin–orbit coupling.", "The remaining notes are on the crystal's structure and ground state.", "Without spin–orbit coupling, a narrow gap in r²SCAN+rVV10 of a compound of Sb, Te, Hg or Tl can be too wide as well as too narrow.", "With spin–orbit coupling a gap in r²SCAN+rVV10 is usually too narrow, so it needn't be nearer the real one than the gap without."], "caution": "Some of these results are doubtful; see the notes after them.", "values": {"electron_frohlich_coupling": null, "electron_polaron_binding_meV": null, "electron_polaron_mass_m_e": null, "hole_frohlich_coupling": null, "hole_polaron_binding_meV": null, "hole_polaron_mass_m_e": null, "mean_longitudinal_polar_phonon_meV": null}, "structure": {"cell": {"a": 8.218, "b": 13.367, "c": 4.445}, "sites": [["Sr", "4g", 0.0968, 0.3206, 0], ["Zr", "2b", 0, 0, 0.5], ["Te", "4g", 0.2282, 0.0511, 0], ["Te", "4h", 0.1186, 0.7975, 0.5]], "relaxed_in": "r²SCAN+rVV10", "starting_structure": "a guess, made by putting other elements into a known structure and scaling its cell"}, "ground_state": {"method": "r²SCAN+rVV10", "program": "dft", "energy_above_hull_meV_per_atom": 88, "magnetic_order": "none"}, "notes_on_the_results": {"notes": ["A vibration at Γ is imaginary, at 24i cm⁻¹, so the crystal would distort. That vibration's kinetic energy is 76% Zr and 14% Te. The model can't be solved with that vibration. ε∞, which doesn't depend on the vibrations, is 8.71."]}, "run_times": {"this_property": ["r²SCAN+rVV10 finite-difference Γ-point phonons with their ground state, 2 runs (14 atoms): 3.1 min (72 k-points) and 21 min (336 k-points) on 16 vCPUs (Intel Xeon).", "r²SCAN DFPT permittivity and Born charges with their ground state (14 atoms, 72 k-points, further k-points of its own for the field's response): 3.9 min on 16 vCPUs (Intel Xeon).", "r²SCAN+rVV10 single point with band energies (14 atoms, 48 k-points, bands at 56 k-points): 23 s on 16 vCPUs (Intel Xeon).", "Together these used 7.7 vCPU-hours."]}}